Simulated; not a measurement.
{"formula": "Ga2CrVO6", "space_group": "R3", "property": "Bader charges", "method": {"name": "r²SCAN+U (U = 1 eV on Cr and 1 eV on V), with Bader's analysis of the density", "program": "our DFT code", "known_error": "In our tests on over 100 crystals, our DFT code's and VASP's mean charges of an element differed by 0.01 e in the median, and by about 0.3 e at most, in perchlorates, where our DFT code's match a calculation with all the electrons."}, "notes": ["A Bader charge is not an oxidation state: in a salt it's usually smaller, and in an alloy it also counts how the atoms share the space.", "Our own script averages the atoms' charges, and gives any maximum of the density on a bond between two like atoms of a non-metal or metalloid to those atoms.", "The remaining notes are on the crystal's structure and ground state.", "In our tests on oxides, the gap in r²SCAN with a U missed measured ones by 0.5 eV on average, and was about as often too wide as too narrow.", "r²SCAN+U can choose the wrong magnetic order, or give one to a crystal that really has none."], "structure": {"cell": {"a": 5.021, "c": 13.543}, "sites": [["Ga", "3a", 0, 0, 0], ["Ga", "3a", 0, 0, 0.4977], ["Cr", "3a", 0, 0, 0.7038], ["V", "3a", 0, 0, 0.2074], ["O", "9b", 0.0012, 0.3055, 0.1064], ["O", "9b", 0.0053, 0.7001, 0.6073]], "relaxed_in": "r²SCAN+U (U = 1 eV on Cr and 1 eV on V)", "starting_structure": "a calculated one from the Alexandria database"}, "values": {"mean_charges_e": {"Ga": 1.99, "Cr": 1.88, "V": 1.97, "O": -1.3}, "mean_basin_volumes_Å3": {"Ga": 7.2, "Cr": 7.7, "V": 7.8, "O": 11.4}}, "ground_state": {"method": "r²SCAN+U", "program": "our DFT code", "energy_above_hull_meV_per_atom": 33, "magnetic_order": "ferromagnetic"}, "run_times": {"this_property": ["Our DFT code, r²SCAN+U single point with Bader charges (10 atoms, 8×8×8 k-mesh, spin-polarised): 31 s on 16 vCPUs (AMD EPYC)."]}}